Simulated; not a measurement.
{"formula": "InSbS3", "space_group": "Pnma", "property": "barrier to an ion's migration", "of": {"ion": "In", "charge": 3, "mechanism": "vacancy", "path": "the easiest"}, "method": {"name": "r²SCAN+rVV10 in a supercell, on paths from nudged elastic bands in the learned potential PET-MAD", "program": "The DFT code, with UPET 0.3.1 and ASE 3.30 for the paths"}, "notes": ["The barrier is the least energy, above the lowest form of one isolated vacancy, at which the hops that were found join into an endless path. The energy to make the vacancy, its binding to other defects, and zero-point motion are left out.", "The supercell has 80 atoms and repeats every 12.1 Å, with the crystal's lattice held. The vacancy is made by removing In³⁺, against a uniform background charge, so no polaron goes with it. A real vacancy may take a lower charge than that.", "The potential's own values and the size corrections come from structures that the learned potential PET-MAD relaxed and DFT didn't. The potential was trained on r²SCAN, and has no notion of charge.", "Each energy has its own size correction, for the strain between the defect and its periodic copies, which the potential finds in a cell of 320 atoms. By a sum over point charges, the charge's interaction with its copies makes the barrier too high by about 0.9 eV divided by the static permittivity, which wasn't calculated.", "Fixed settings of the search for hops, unless a run says otherwise: BFGS relaxes the defect's forms to 0.015 eV/Å or for 150 steps, whichever comes first. A band starts with 5 to 9 images between its ends, and has springs of 1 eV/Å² and the improved tangent. FIRE moves it to 0.3 eV/Å or for 25 steps, and then, with its top image climbing and looser limits for the others, to 0.04 eV/Å or for 80 steps. A band that passes a resting place is split there. A top image that hasn't settled is then moved on its own, by BFGS. A hop is given up if its ends relax to other places, if over 0.12 eV/Å is left on its top image, or if an atom jumps over 2.2 Å between images. In a larger cell BFGS relaxes each form and saddle to 0.01 eV/Å or for 110 steps, with a saddle kept from moving along its band. Any band still running 120 minutes into the search is stopped, and so is any relaxation at 180 minutes.", "Fixed settings of DFT's correction of a hop: it takes up to 10 quasi-Newton steps, which start from the potential's force constants and move no atom over 0.2 Å. They end once the next is predicted to change the energy by under 0.02 eV, or 0.06 after the last that is allowed, and that change is added. A saddle whose first forces reach 0.15 eV/Å (rms) is also tested by a step off it, if any step is left.", "The values leave out spin–orbit coupling.", "The remaining notes are on the crystal's structure and ground state.", "The gap in r²SCAN+rVV10 is typically 20 to 30% too narrow, by our tests."], "caution": "Some of these results are doubtful; see the notes after them.", "structure": {"cell": {"a": 9.325, "b": 3.824, "c": 13.277}, "sites": [["In", "4c", 0.1526, 0.25, 0.0438], ["Sb", "4c", 0.0268, 0.25, 0.6505], ["S", "4c", 0.001, 0.25, 0.8833], ["S", "4c", 0.1587, 0.25, 0.484], ["S", "4c", 0.3094, 0.25, 0.2082]], "relaxed_in": "r²SCAN+rVV10", "starting_structure": "a calculated one from the Materials Project"}, "values": {"barrier_eV": 1.2, "path_crosses_the_crystal": "along b", "hops_calculated_in_DFT": [{"between": "two In sites", "length_Å": 3.82, "direction": "along b", "saddle_above_the_lowest_form_eV": 1.2}], "neighbours_of_the_moving_ion": {"at_the_limiting_saddle": "4 S at 2.39 to 2.72 Å and 1 In at 3.07 Å", "nearest_other_atom_there": "S at 3.53 Å", "nearest_S_there_had_they_not_moved": "1.80 to 2.88 Å", "nearest_S_when_it_is_on_its_lattice_site": "6 at 2.56 to 2.72 Å"}, "size_correction_in_the_barrier_eV": 0.08, "by_the_learned_potential_alone": {"barrier_eV": 1.16, "energies_along_the_limiting_hop_without_size_correction_eV": [0.0, 0.22, 0.73, 1.05, 1.08, 1.09, 0.74, 0.21, 0.0], "limiting_hop_bows_by_Å": 1.0}}, "ground_state": {"method": "r²SCAN+rVV10", "program": "dft", "energy_above_hull_meV_per_atom": 0, "magnetic_order": "none"}, "notes_on_the_results": {"notes": ["On the potential's vacancy and saddle, r²SCAN+rVV10 found forces of 0.08 eV/Å (rms). Relaxing them in r²SCAN+rVV10 moved atoms by up to 0.07 Å. That took 1 step for the vacancy and 1 step for the saddle.", "No barrier is given for all three directions, since In's sites don't join up in all three directions by hops of up to 6.3 Å, the longest that the search follows.", "To the potential this lattice is squeezed, with a mean pressure of 1.0 GPa, which can shift its own values.", "In the supercell the potential has 1.09 eV for the saddle that limits its own easiest path, and on the same structures, with no atom moved, a second potential, PET-OMat, has 1.04 eV.", "The search follows a limited number of forms and hops, and can miss a lower path. Of 2 candidate hops, 1 was followed to a saddle.", "The remaining notes are on the crystal's structure and ground state.", "Learned potentials relaxed some other structures of this formula and put them higher, and DFT didn't calculate them, so one may still be lower."]}, "run_times": {"this_property": ["The learned potential PET-MAD, relaxations and nudged elastic bands for a vacancy's hops (79 atoms, at least 1 path, minima and saddles relaxed again with 319 atoms): 4.2 min on 16 vCPUs (AMD EPYC).", "The learned potential PET-MAD, finite-difference Hessian to precondition DFT's steps, 2 runs (79 atoms): 50 to 53 s each on 4 vCPUs (Intel Xeon).", "r²SCAN+rVV10 single point, 4 runs (79 atoms, 1 k-point, charged cell): 11 to 14 s each on 16 vCPUs (AMD EPYC), summing to 50 s.", "Together these used 88 vCPU-minutes."]}}